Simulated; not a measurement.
{"formula": "In3AlSb4", "space_group": "I-42m", "property": "point defect", "of": {"defect": "Sn on In's site", "site": ["In", "4d", 0, 0.5, 0.25]}, "method": {"name": "r²SCAN+rVV10 supercell at one k-point, searched from several starting structures in PBEsol, corrected for its size, and set against HSE06's band edges", "program": "VASP 6.6.1, with our DFT code for the band edges and the permittivity, and pydefect 0.10.1 for the correction", "known_error": "Twenty donors' levels were 0.15 eV from measured ones on average, but the seven deeper than 0.1 eV were 0.4 off and the worst 1.4; formation energies were 0.5 eV off for Schottky and Frenkel pairs, nearly all in halides, and a like calculation of neutral oxygen vacancies was 0.8 eV off."}, "notes": ["Charges from +1 to −3 were calculated, in a supercell of 48 atoms whose images lie 12.0 Å apart. There, at one mean-value k-point, away from Γ, VASP relaxed 18 defect structures with PBEsol, and then, with r²SCAN+rVV10, the best at each charge that the defect held. A relaxation stops, often at its first step in the second functional, once it is predicted to gain under 4 meV more in the first or 8 meV in the second, and that gain is counted. One that runs out of steps may have up to 50 meV left. The size correction (after Kumagai and Oba) uses a static permittivity of 15.1 to 15.2 by axis. Of two sites it is on the one that is lowest at a charge of +1, by 0.05 eV in PBEsol. Its other charges were started only there, and on another site its levels may differ.", "Only the nearest neighbours are listed, so longer bonds may be left out.", "The remaining notes are on the crystal's structure and ground state.", "Without spin–orbit coupling, a narrow gap in r²SCAN+rVV10 of a compound of Sb, Te, Hg or Tl can be too wide as well as too narrow.", "With spin–orbit coupling a gap in r²SCAN+rVV10 is usually too narrow, so it needn't be nearer the real one than the gap without."], "caution": "Some of these results are doubtful; see the notes after them.", "structure": {"cell": {"a": 6.425, "c": 12.845}, "sites": [["In", "2a", 0, 0, 0], ["In", "4d", 0, 0.5, 0.25], ["Al", "2b", 0, 0, 0.5], ["Sb", "8i", 0.2395, 0.2395, 0.3792]], "relaxed_in": "r²SCAN+rVV10", "starting_structure": "a guess, made by putting other elements into another crystal's structure, and relaxing or resizing it with learned potentials"}, "values": {"host_band_gap_eV": 0.83, "stable_charges": [1, 0], "transition_levels": [{"charges": "+1/0", "above_valence_band_eV": 0.83, "below_conduction_band_eV": 0.0, "kind": "shallow donor"}], "formation_energy_with_fermi_level_at_valence_band_top_eV": {"+1": -0.2, "0": 0.62, "-1": 2.12}, "formation_energy_with_fermi_level_in_mid_gap_eV": 0.21, "growth_for_these_energies": {"favours_the_defect": "most", "chemical_potentials_from_elements_at_0_K_eV": {"Sn": 0.0, "In": -0.39}, "in_equilibrium_with": ["solid InSb from the Materials Project", "solid SnSb from the Materials Project"]}}, "ground_state": {"method": "r²SCAN+rVV10", "program": "our DFT code", "energy_above_hull_meV_per_atom": 1, "magnetic_order": "none"}, "notes_on_the_results": {"notes": ["Aligned by the mean electrostatic potential, HSE06's valence-band top lies 0.15 eV below r²SCAN+rVV10's, and its conduction-band bottom 0.10 eV above r²SCAN+rVV10's, whose gap is 0.59 eV with the supercell's settings. These values leave out spin–orbit coupling, which narrows the ground state's gap by 0.22 eV. Unless it is said below, a deep level stays put while those edges move, so its depth changes by that edge's shift.", "The level (+1/0) is shallow: no deeper state of its electron was found by a search that began in PBEsol, and a hydrogen-like model with a calculated band mass of 0.065 free-electron masses binds it by under 0.01 eV. No negative state was found to be stable in the gap (though the crossing (+1/−1) lies only 0.33 eV inside the conduction band).", "At a charge of +1, it has 4 Sb at 2.83 Å, where In had 4 Sb at 2.81 Å.", "At a charge of −1 it or the atoms near it can rearrange, but the best such structure that was found misses being stable by 0.66 eV where it comes nearest: it has 3 Sb at 2.87 Å, 1 Al at 3.26 Å and 2 In at 3.33 to 3.41 Å, where In had 4 Sb at 2.81 Å (of which 1 Sb is now 4.12 Å away), and lies 1.8 Å off the site.", "With the Fermi level at the valence-band top, the formation energy is 3.99 eV at a charge of −2 and 5.37 eV at −3. By these runs those charges are never stable, and in a larger cell the defect may not keep them.", "With the Fermi level less than 0.20 eV above the valence-band top its energy is below zero, so it would form until it had pushed the Fermi level back."]}, "run_times": {"this_property": ["Our DFT code, r²SCAN single point, 2 runs (8 atoms): 7 s (32 k-points) and 11 s (147 k-points) on 4 vCPUs (AMD EPYC).", "Our DFT code, r²SCAN single point with band energies, 3 runs (8 atoms): from 11 s (5×5×5 k-mesh, bands at 3 k-points) to 20 s (5×5×5 k-mesh, bands at 61 k-points) on 4 vCPUs, summing to 48 s.", "Our DFT code, HSE06 single point with band energies (8 atoms, 75 k-points, bands at 1 k-point): 52 s on 16 vCPUs (AMD EPYC).", "Our DFT code, r²SCAN DFPT Γ-point phonons, permittivity and Born charges with their ground state (8 atoms, 147 k-points, further k-points of its own for the field's response): 71 s on 16 vCPUs (AMD EPYC).", "pydefect, finite-size charge corrections, 24 runs: 2 to 3 s each on 4 vCPUs, summing to 56 s.", "Its runs, timed or not, include those on the perfect crystal, and any on an element, but not those behind its hull of competing phases."]}}